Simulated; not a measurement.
{"formula": "V2Mo3Cr2", "space_group": "C2/m", "property": "magnetic moments under pressure", "method": {"name": "r²SCAN, from cells of slightly less and more volume with the shape and atoms relaxed, at 0 K", "program": "dft", "known_error": "In our tests of r²SCAN on three strongly magnetic metals, the net moment's fall with pressure was within 12% of the measured one in two of them, but three times too small in YFe₂, and in 29 crystals whose d ln m/d ln V was 1 or more, another meta-GGA found no magnetic order in half, and typically differed by a factor of two in the rest."}, "notes": ["r²SCAN can give V, Cr or Mn moments that are too large, or that the real metal lacks, and may then make it far too soft. In one test, on ten metals in which a third or more of the atoms were of those elements and had at least 1 μB, three bulk moduli were 24 to 43% below the measured ones, and the rest within 18%.", "The remaining notes are on the crystal's structure and ground state.", "r²SCAN puts the magnetic metals Cr, Fe and Co too low in energy beside many of their compounds, so one that has been made can seem unstable, most of all where that element is among its competing phases.", "r²SCAN can give a metal moments that are too large, or that the real one lacks, and can choose the wrong order."], "values": {"log_moment_slope_with_log_volume": 4.04, "hydrostatic_bulk_modulus_GPa": 174}, "structure": {"cell": {"a": 9.585, "b": 3.045, "c": 6.863, "beta": 98.48}, "sites": [["V", "4i", 0.4279, 0, 0.2918], ["Mo", "2a", 0, 0, 0], ["Mo", "4i", 0.2858, 0, 0.8504], ["Cr", "4i", 0.1422, 0, 0.4317]], "relaxed_in": "r²SCAN", "starting_structure": "a calculated one from the Alexandria database"}, "ground_state": {"method": "r²SCAN", "program": "dft", "energy_above_hull_meV_per_atom": 96, "magnetic_order": "antiferromagnetic"}, "notes_on_the_results": {"notes": ["With 2% less and more volume (steps of 0.02 in ln V), and the shape and atoms relaxed, in the same magnetic order, the pressure changes by +3.63 and −3.32 GPa, which is a bulk modulus of 174 GPa. Each 1% of volume changes a by 0.29%, b by 0.32% and c by 0.40%, and the angles too.", "The integral of the spin density's size, which is 1.09 μB per atom, changes by −8.44% when squeezed and by +7.73% when stretched, so d ln m/d ln V is 4.04."]}, "run_times": {"this_property": ["r²SCAN relaxation in a fixed cell, 7 runs (14 atoms, 480 k-points, spin-polarised): from 65 s (5 steps) to 2.5 min (4 steps) on 16 vCPUs, summing to 13 min."]}}